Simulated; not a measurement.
{"formula": "Ti3Ru4Si", "space_group": "R-3m", "property": "electric field gradients and quadrupole couplings", "method": {"name": "r²SCAN", "program": "dft", "known_error": "In our tests on 74 crystals, 83 quadrupole couplings of various elements lay typically 10% from the measured ones, and within 25% four times in five, though small ones can be far off."}, "notes": ["The gradients are for atoms at rest. Vzz is the tensor's principal value of largest size. A coupling is the size of eQVzz/h, for the isotope's tabulated quadrupole moment Q (Stone, IAEA, INDC(NDS)-0833, 2021). A site's number counts its element's sites in the structure's order."], "caution": "Some of these results are doubtful; see the notes after them.", "structure": {"cell": {"a": 4.272, "c": 21.048}, "sites": [["Ti", "3a", 0, 0, 0], ["Ti", "6c", 0, 0, 0.2471], ["Ru", "6c", 0, 0, 0.1252], ["Ru", "6c", 0, 0, 0.3757], ["Si", "3b", 0, 0, 0.5]], "relaxed_in": "r²SCAN", "starting_structure": "a calculated one from the Alexandria database"}, "values": {"sites": {"Ti1": {"Vzz_1e21_V_per_m2": 0.29, "asymmetry": 0.0, "Vzz_axis": "along c (towards a neighbouring Ru)", "isotope": "49Ti", "quadrupole_coupling_size_MHz": 1.71, "highest_NQR_line_MHz": 0.366}, "Ti2": {"Vzz_1e21_V_per_m2": 0.12, "asymmetry": 0.0, "Vzz_axis": "along c (towards a neighbouring Ru)", "isotope": "49Ti", "quadrupole_coupling_size_MHz": 0.734, "highest_NQR_line_MHz": 0.157}, "Ru1": {"Vzz_1e21_V_per_m2": 0.6, "asymmetry": 0.0, "isotope": "101Ru", "quadrupole_coupling_size_MHz": 6.68, "highest_NQR_line_MHz": 2.0}, "Ru2": {"Vzz_1e21_V_per_m2": -0.99, "asymmetry": 0.0, "isotope": "101Ru", "quadrupole_coupling_size_MHz": 11.0, "highest_NQR_line_MHz": 3.3}, "Si": {"Vzz_1e21_V_per_m2": 0.01}}}, "ground_state": {"method": "r²SCAN", "program": "dft", "energy_above_hull_meV_per_atom": 13, "magnetic_order": "none"}, "notes_on_the_results": {"notes": ["At Ru1, Ru2 and Si, a coarser mesh of k-points may change the gradient by up to a quarter, or by 0.04 × 10²¹ V/m² where it is small.", "At Si the asymmetry comes out as 0.00. Only Vzz is given as a value, and it shows only that the gradient is near zero, since in a metal so small a one may be mostly the k-mesh's noise.", "The remaining notes are on the crystal's structure and ground state.", "The ground state's bands, in r²SCAN, touch or overlap only slightly, and that functional can close a real gap."]}, "run_times": {"this_property": ["r²SCAN single point with electric field gradients (8 atoms, 4,000 k-points): 18 s on 16 vCPUs (AMD EPYC).", "r²SCAN single point with electric field gradients (8 atoms, 1,728 k-points): 26 s on 4 vCPUs (AMD EPYC).", "Together these used 6.5 vCPU-minutes."]}}